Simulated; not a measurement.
{"formula": "BaPtZnIn2", "space_group": "P4/nmm", "property": "plasma frequency and Fermi velocity", "method": {"name": "r²SCAN", "program": "The DFT code and BoltzTraP2 26.3.1", "known_error": "In our tests on 28 metals, its plasma frequencies missed the measured ones by 13% in the median and were mostly too high, most of all in the magnets Fe and FeSn, at 1.7 and 2.6 times the measured."}, "notes": ["BoltzTraP2 interpolated the bands from 544 irreducible k-points. The sums over the Fermi surface are at 300 K, without spin–orbit coupling. The plasma frequency is Drude's, unscreened. All electrons are taken to have one mean free path λ, which isn't calculated. Correlations that make electrons heavier are left out."], "values": {"plasma_frequency_eV": 4.19, "rms_fermi_velocity_1e5_m_per_s": 5.26, "resistivity_times_mean_free_path_1e-16_ohm_m2": 15.8, "lowest_plasma_frequency_eV": 2.87, "highest_plasma_frequency_eV": 4.71, "resistivity_times_mean_free_path_along_best_axis_1e-16_ohm_m2": 12.3, "resistivity_times_mean_free_path_along_worst_axis_1e-16_ohm_m2": 36.7}, "structure": {"origin_choice": 2, "cell": {"a": 4.736, "c": 11.169}, "sites": [["Ba", "2c", 0.25, 0.25, 0.2478], ["Pt", "2c", 0.25, 0.25, 0.6249], ["Zn", "2a", 0.75, 0.25, 0], ["In", "2b", 0.75, 0.25, 0.5], ["In", "2c", 0.25, 0.25, 0.8682]], "relaxed_in": "r²SCAN", "starting_structure": "a calculated one from the Open Quantum Materials Database"}, "ground_state": {"method": "r²SCAN", "program": "dft", "energy_above_hull_meV_per_atom": 55, "magnetic_order": "none"}, "notes_on_the_results": {"notes": ["The plasma frequency is 4.71 eV in the ab plane and 2.87 along c, with a root mean square of 4.19. On their own k-mesh, these sums have 0.61 states per eV and atom at the Fermi level.", "The resistivity times λ is 12.3 × 10⁻¹⁶ Ω m² in the ab plane and 36.7 along c, with a harmonic mean of 15.8."]}, "run_times": {"this_property": ["r²SCAN single point with band energies (10 atoms, 196 k-points, bands at 40 k-points): 20 s on 4 vCPUs (AMD EPYC).", "r²SCAN single point with band energies, 6 runs (10 atoms, 196 k-points): from 10 s (bands at 320 k-points) to 21 s (bands at 544 k-points) on 16 vCPUs (AMD EPYC), summing to 91 s.", "BoltzTraP2, band interpolation and Boltzmann transport, 4 runs (10 atoms, 8 bands): from 4 s (40 irreducible k-points) to 6 s (544 irreducible k-points) on 4 vCPUs (Intel Xeon), summing to 19 s.", "Together these used 27 vCPU-minutes."]}}